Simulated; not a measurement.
{"formula": "Ag2Cu3F8", "space_group": "P-1", "property": "orbital make-up of the electronic states", "method": {"name": "r²SCAN+U (U = 3 eV on Cu), with Löwdin's projections of the states", "program": "our DFT code", "known_error": "In our tests on eleven compounds of Cr to Ni, VASP's U, which acts on other orbitals than our DFT code's, gave the d states 1 to 9 points more of the valence edge, in one made the lowest empty state another band's, and moved the d states' centre up by up to 0.4 eV and the anion's p down by up to 0.6 in the five where those were compared, while another choice of orbitals often changes a share by 10 to 60% of itself."}, "notes": ["Our DFT code projects the states on free atoms' orbitals, made orthogonal by Löwdin's method, and our own script averages over energy, so counts and shares are approximate.", "A shell's centre is the mean energy of the middle 80% of its filled states, over all its element's atoms, and its marks are the means around their 10% and 90% points. Its count includes its share of the bonds, so a formally empty shell has one too.", "What a shell has below the lowest energy that is counted, as in the 2s bands of N, O and F, is left out, so its count can be short.", "Energies are from the valence-band top, and states are counted down to −12 eV. A shell may have gaps between its marks, so its centre is a mean and needn't be a level. Weight in a distant band can pull a mark far out, and the centre too.", "The U lowers the filled states of the shell that it acts on and raises the empty ones, so these figures depend on its size.", "The shares of the highest filled and the lowest empty state are means over any states that are degenerate with them. Those within 0.3 eV can differ, since a flatter band nearby can outweigh that state.", "The rest of the states lies in shells that aren't named, such as most elements' outer s, or in no orbital, as between the atoms. Most metals' empty p shells aren't projected on, so their neighbours' counts and shares take in part of that weight.", "The remaining notes are on the crystal's structure and ground state.", "In our tests on five chlorides and bromides, the gap in r²SCAN with a U was up to 1.5 eV too narrow. We have tested no fluoride, whose gap may be several eV too narrow.", "r²SCAN+U can choose the wrong magnetic order, or give one to a crystal that really has none.", "Where Cu is beyond divalent, the gap and the moments can be false: r²SCAN with a U gave both to LaCuO₃, whose films are paramagnetic metals (Wang et al., arXiv:2504.07369, 2025).", "With a U, an order of the d orbitals can distort a crystal far more than it really does."], "caution": "The crystal's structure or ground state is in some doubt; see the notes after the results.", "structure": {"cell": {"a": 5.441, "b": 6.174, "c": 6.23, "alpha": 116, "beta": 107.43, "gamma": 91.08}, "sites": [["Ag", "2i", 0.1681, 0.7138, 0.4326], ["Cu", "1a", 0, 0, 0], ["Cu", "2i", 0.4876, 0.7456, 0.0035], ["F", "2i", 0.1019, 0.6899, 0.8103], ["F", "2i", 0.1228, 0.1318, 0.8173], ["F", "2i", 0.4317, 0.0551, 0.2192], ["F", "2i", 0.4755, 0.5614, 0.2252]], "relaxed_in": "r²SCAN+U (U = 3 eV on Cu)", "starting_structure": "a calculated one from the Alexandria database"}, "values": {"filled_shells": {"Ag 4d": {"electrons_per_atom": 9.9, "centre_eV": -0.62, "lower_mark_eV": -2.1, "upper_mark_eV": -0.2}, "Cu 3d": {"electrons_per_atom": 9.1, "centre_eV": -3.76, "lower_mark_eV": -6.2, "upper_mark_eV": -1.8}, "F 2p": {"electrons_per_atom": 5.7, "centre_eV": -4.09, "lower_mark_eV": -6.0, "upper_mark_eV": -1.9}}, "shares_within_0.3_eV_of_the_valence_band_top_percent": {"Ag 4d": 80, "F 2p": 17, "Cu 3d": 2, "the rest": 1}, "shares_within_0.3_eV_of_the_conduction_band_bottom_percent": {"Cu 3d": 78, "F 2p": 16, "Ag 4d": 1, "the rest": 5}, "shares_of_the_highest_filled_state_percent": {"Ag 4d": 73, "F 2p": 22, "Cu 3d": 5, "the rest": 1}, "shares_of_the_lowest_empty_state_percent": {"Cu 3d": 79, "F 2p": 13, "Ag 4d": 1, "the rest": 7}, "other_spins_edge_below_the_valence_band_top_eV": 0.06, "other_spins_edge_above_the_conduction_band_bottom_eV": 0.74, "top_and_bottom_have_opposite_spins": false}, "ground_state": {"method": "r²SCAN+U", "program": "our DFT code", "energy_above_hull_meV_per_atom": 33, "magnetic_order": "ferromagnetic", "kind_of_order_is_decided_in_this_method": false}, "notes_on_the_results": {"notes": ["The remaining notes are on the crystal's structure and ground state.", "The crystal's relaxation began in space group C2/m with 13 atoms in the primitive cell, and didn't keep that symmetry.", "The magnetic order is undecided, since the lowest states are too close to rank with confidence.", "The gap depends on the order: in r²SCAN+U and on the same k-points, another state, with opposed spins and no net moment, has a gap that is 0.12 eV wider.", "The electrons with a U may settle in several states, and this is the lowest that a search found in this cell."]}, "run_times": {"this_property": ["Our DFT code, r²SCAN+U single point with density of states (26 atoms, 60 k-points, 560-point k-mesh for the density of states, spin-polarised): 4.3 min on 16 vCPUs (AMD EPYC)."]}}